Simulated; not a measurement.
{"material": "amorphous SiO₂/largely crystalline HfO₂ with an oxide layer of 75% Ti and 25% Y", "family": "dipole layers between amorphous silica and largely crystalline hafnia", "design": {"dopant": "Ti", "codopant": "Y", "share": 25}, "added_cations_1e14_per_cm2": {"Ti": 5.44, "Y": 1.81}, "method": "Learned potentials made this structure. NEP89 quenched the two films, and PET-MAD relaxed them, and then, with every mass set to 25 u, melted the middle of the stack at 5000 K, held it at 3200 K for 4.5 ps, cooled it to 1400 K in 9 ps and then to 100 K, and relaxed it. r²SCAN at 500 eV (PAW, Γ point, dipole correction) then relaxed it for up to 12 steps, towards 0.12 eV/Å. Atoms tagged 0 stayed where the potentials put them, and those tagged 2 moved as one body. The undoped stacks' and crystalline oxides' values were calculated beforehand in the DFT code, with the same PAW files. A threshold shift is the vacuum step of a blank, which is the same stack with a layer of HfO₂, less this stack's.", "check_against_measurements": "This method missed its check: for six elements, differences between mean shifts were 0.32 V off, where 0.25 was allowed and predicting no change gives 0.44. That supports a large change's direction, and not its size. The other quantities are unchecked. Measured with Ti alone, in other stacks: about +0.25 V for 1 nm of its oxide (Maeng et al., Applied Physics Letters 96, 082905, 2010). Measured with Y alone, in other stacks: −0.14 V for 0.1 nm of its oxide, and −0.22 V for 0.7 nm (Zheng et al., IEEE Transactions on Electron Devices, 2022).", "limits": "There is no silicon channel, gate metal or fixed charge, and the layer was put at the interface by hand. The potentials have no explicit long-range electrostatics. PET-MAD's energies favour large dipoles more than r²SCAN's do, so it probably exaggerates differences between layers. The slab's free faces can set its gap. The melt's height is fixed by an assumed volume for each oxide, which the added thickness mostly repeats.", "note": "This is one small glass. Its step scatters from glass to glass by 0.6 to 1.2 V, depending on the layer, so only the mean of many is a prediction. A state's shares are as the DFT code divides it among the atoms, and another division would give other shares.", "zero_of_the_shifts": "The blank only adds HfO₂ to HfO₂, which should shift nothing, yet its vacuum step lies 0.26 ± 0.05 V from that of the stack with no layer, for an unknown cause. So the zero of these shifts is unsure by about that much, and those from the blank were mostly more negative than the measured ones. This layer's mean shift is negative from the blank and positive from the stack with no layer, so the calculation doesn't show which way it moves a threshold.", "threshold_shift_of_all_cells_V": {"mean": -0.105, "standard_error": 0.063, "cells": 127, "mean_from_the_stack_with_no_layer": 0.158}, "r2SCAN": {"vacuum_step_hafnia_less_silica_eV": -1.178, "slab_gap_eV": 3.499, "highest_filled_state_shares": {"Si": 0.0, "O": 0.94, "Hf": 0.04, "Ti": 0.01, "Y": 0.0}, "lowest_empty_state_shares": {"Si": 0.0, "O": 0.2, "Hf": 0.05, "Ti": 0.75, "Y": 0.0}, "threshold_shift_V": -0.301, "largest_force_left_eV_per_angstrom": 0.109, "dopants": {"Ti": {"effective_coordination_number": 4.77, "oxygen_bond_angstrom": 1.884, "share_of_its_oxygens_on_Si": 0.19, "share_of_its_oxygens_on_Hf": 0.73}, "Y": {"effective_coordination_number": 4.91, "oxygen_bond_angstrom": 2.245, "share_of_its_oxygens_on_Si": 0.67, "share_of_its_oxygens_on_Hf": 0.22}}, "Si_O_Si_bridges": 41, "oxygens_on_one_Si": 14, "O_O_bonds": 0}, "structure_from_the_learned_potentials": {"cell_angstrom": [10.5, 10.5, 29.0], "elements": "Si O Si O O O O O O Si O O Si O O O Si O O O Si O O O Si O O O O O Si O Si Si Si Si Si Si O O O O O Si Si O O O Si O O Si O Si Si O O Si O Si O O O O Si O O O O O Si O O Hf O O O O O O O O Hf Hf O Hf O O Hf O O O O O O O O O Hf Hf Hf Hf Hf Hf Hf O Hf O O O O O Hf Hf Hf Hf O O O Hf O O O Hf O O O Hf O O O O O Hf Hf O O O O Hf O Hf O O Ti O O O O Y O O O Y Ti O Ti Ti Ti O Ti O O O O O O", "tags": "00101001100001000111111100000101000011100011011011010110011001000110111021122122111211212121211222121211122111121121221122221122221212211212122111111111111111111111111", "positions_angstrom": [[4.132, 8.754, 5.924], [2.688, 8.373, 5.222], [0.995, 10.178, 12.738], [7.721, 10.191, 6.285], [9.922, 7.336, 11.629], [3.812, 10.216, 6.532], [1.936, 1.716, 6.042], [3.922, 2.836, 10.166], [3.484, 0.148, 10.478], [5.612, 3.394, 6.636], [0.353, 2.418, 8.132], [10.269, 0.332, 6.638], [8.254, 7.881, 8.459], [9.432, 2.586, 10.322], [8.756, 3.938, 7.894], [3.432, 5.638, 8.342], [9.342, 2.672, 8.725], [1.548, 1.964, 10.558], [2.239, 0.583, 13.432], [6.235, 1.728, 10.438], [3.124, 9.15, 11.011], [5.928, 4.334, 10.813], [7.426, 1.694, 12.84], [1.552, 6.265, 10.044], [0.407, 1.832, 6.594], [3.043, 1.366, 8.311], [9.001, 9.326, 8.442], [4.945, 4.82, 6.212], [0.233, 7.231, 5.543], [1.58, 9.241, 11.55], [9.237, 6.753, 5.982], [3.302, 8.057, 9.815], [8.638, 3.799, 6.267], [2.546, 6.866, 8.967], [3.883, 5.871, 6.787], [1.753, 7.31, 6.069], [0.531, 6.15, 11.25], [6.214, 1.054, 11.954], [4.761, 1.434, 12.603], [9.83, 2.774, 5.766], [2.514, 5.866, 5.892], [5.71, 3.415, 8.24], [0.136, 3.122, 12.56], [0.141, 2.824, 16.136], [7.04, 8.724, 6.066], [5.494, 6.619, 12.225], [1.272, 5.657, 12.591], [8.46, 1.379, 8.247], [5.491, 3.085, 9.86], [10.336, 0.643, 11.962], [4.424, 7.41, 6.812], [8.728, 6.356, 11.013], [5.634, 8.903, 5.262], [6.241, 5.202, 12.152], [0.122, 2.11, 11.299], [9.16, 6.843, 7.605], [8.917, 5.226, 5.554], [2.972, 1.564, 9.891], [7.934, 7.22, 9.896], [3.354, 1.25, 6.743], [6.888, 8.104, 7.587], [9.834, 5.236, 10.554], [7.098, 3.296, 5.97], [4.581, 2.198, 6.232], [8.854, 0.055, 7.398], [9.236, 2.501, 15.476], [6.5, 9.937, 12.144], [1.863, 7.658, 7.689], [7.811, 5.622, 12.09], [3.966, 8.838, 12.329], [3.474, 1.761, 13.506], [8.114, 7.74, 5.319], [9.065, 1.552, 23.724], [2.836, 0.118, 15.871], [7.935, 5.022, 20.053], [6.256, 1.55, 23.774], [9.066, 5.055, 23.721], [10.387, 8.313, 19.567], [1.326, 3.301, 21.962], [3.821, 8.551, 23.725], [7.91, 8.562, 20.058], [0.05, 4.843, 19.946], [5.524, 8.261, 13.347], [10.36, 10.299, 23.351], [7.574, 8.156, 14.049], [3.948, 3.295, 19.706], [3.816, 1.557, 23.72], [5.692, 10.117, 18.267], [7.693, 1.552, 22.251], [8.172, 0.173, 18.181], [3.857, 6.8, 21.765], [2.696, 1.474, 20.124], [9.072, 8.553, 23.724], [6.882, 8.651, 16.77], [2.434, 6.64, 18.208], [3.813, 5.055, 23.725], [6.255, 5.05, 23.775], [3.851, 3.308, 21.765], [6.634, 5.127, 18.161], [5.11, 6.801, 23.351], [3.904, 6.892, 19.615], [2.444, 5.053, 22.249], [9.167, 3.25, 19.619], [9.339, 6.612, 19.604], [0.918, 8.189, 17.639], [6.576, 3.302, 21.961], [10.363, 6.802, 23.346], [7.617, 3.248, 18.205], [7.902, 1.639, 20.181], [3.15, 0.428, 17.828], [1.208, 1.554, 16.289], [9.102, 3.3, 21.767], [8.176, 7.494, 15.876], [1.412, 1.555, 18.429], [7.693, 5.052, 22.25], [4.083, 10.289, 19.618], [9.105, 10.3, 21.767], [1.006, 5.052, 23.772], [5.195, 4.812, 19.532], [9.474, 10.205, 19.606], [1.006, 1.55, 23.778], [6.262, 8.553, 23.776], [6.579, 10.301, 21.959], [5.105, 3.302, 23.349], [9.88, 8.174, 16.389], [5.239, 8.541, 20.046], [6.581, 6.803, 21.964], [5.113, 10.3, 23.349], [1.329, 10.302, 21.962], [3.856, 10.298, 21.768], [0.07, 6.206, 17.947], [9.106, 6.803, 21.764], [5.102, 6.988, 14.894], [2.448, 8.553, 22.251], [2.442, 1.552, 22.251], [5.229, 1.723, 19.558], [2.691, 5.116, 20.164], [1.332, 6.803, 21.957], [2.786, 8.653, 19.982], [10.356, 3.3, 23.351], [7.925, 6.798, 18.129], [7.697, 8.552, 22.252], [1.012, 8.55, 23.774], [0.888, 3.996, 15.259], [1.413, 5.054, 18.643], [6.175, 1.617, 16.757], [10.423, 1.604, 19.823], [4.692, 9.753, 15.24], [0.072, 9.532, 13.834], [7.222, 2.46, 14.932], [0.012, 3.24, 17.764], [7.382, 0.235, 15.034], [6.045, 4.374, 13.594], [8.515, 10.081, 13.311], [6.845, 1.441, 18.523], [2.493, 3.441, 18.296], [6.553, 8.389, 18.72], [5.744, 5.384, 15.196], [1.322, 4.072, 13.484], [0.557, 10.214, 18.252], [6.11, 10.286, 16.234], [3.828, 1.759, 15.049], [5.327, 4.477, 16.672], [2.108, 8.862, 16.223], [7.468, 5.571, 15.846], [5.435, 6.92, 18.238], [2.845, 3.203, 13.092]]}, "structure_after_r2SCAN": {"cell_angstrom": [10.5, 10.5, 29.0], "elements": "Si O Si O O O O O O Si O O Si O O O Si O O O Si O O O Si O O O O O Si O Si Si Si Si Si Si O O O O O Si Si O O O Si O O Si O Si Si O O Si O Si O O O O Si O O O O O Si O O Hf O O O O O O O O Hf Hf O Hf O O Hf O O O O O O O O O Hf Hf Hf Hf Hf Hf Hf O Hf O O O O O Hf Hf Hf Hf O O O Hf O O O Hf O O O Hf O O O O O Hf Hf O O O O Hf O Hf O O Ti O O O O Y O O O Y Ti O Ti Ti Ti O Ti O O O O O O", "tags": "00101001100001000111111100000101000011100011011011010110011001000110111021122122111211212121211222121211122111121121221122221122221212211212122111111111111111111111111", "positions_angstrom": [[4.132, 8.754, 5.924], [2.688, 8.373, 5.222], [1.035, 10.195, 12.602], [7.721, 10.191, 6.285], [9.88, 7.381, 11.665], [3.812, 10.216, 6.532], [1.936, 1.716, 6.042], [3.944, 2.836, 10.176], [3.545, 0.157, 10.465], [5.612, 3.394, 6.636], [0.353, 2.418, 8.132], [10.269, 0.332, 6.638], [8.254, 7.881, 8.459], [9.444, 2.628, 10.316], [8.756, 3.938, 7.894], [3.432, 5.638, 8.342], [9.342, 2.672, 8.725], [1.567, 1.957, 10.517], [2.3, 0.598, 13.252], [6.235, 1.664, 10.334], [3.146, 9.146, 10.934], [6.002, 4.299, 10.74], [7.541, 1.582, 12.644], [1.537, 6.337, 10.06], [0.407, 1.832, 6.594], [3.043, 1.366, 8.311], [9.001, 9.326, 8.442], [4.945, 4.82, 6.212], [0.233, 7.231, 5.543], [1.576, 9.257, 11.391], [9.237, 6.753, 5.982], [3.359, 8.059, 9.746], [8.638, 3.799, 6.267], [2.546, 6.866, 8.967], [3.883, 5.871, 6.787], [1.753, 7.31, 6.069], [0.524, 6.223, 11.275], [6.266, 0.97, 11.836], [4.883, 1.44, 12.588], [9.83, 2.774, 5.766], [2.514, 5.866, 5.892], [5.71, 3.415, 8.24], [0.233, 3.144, 12.509], [0.123, 2.765, 15.886], [7.04, 8.724, 6.066], [5.433, 6.538, 12.186], [1.296, 5.738, 12.599], [8.46, 1.379, 8.247], [5.509, 3.051, 9.833], [10.349, 0.648, 11.873], [4.424, 7.41, 6.812], [8.713, 6.374, 11.032], [5.634, 8.903, 5.262], [6.23, 5.157, 12.094], [0.148, 2.126, 11.261], [9.16, 6.843, 7.605], [8.917, 5.226, 5.554], [3.001, 1.565, 9.885], [7.931, 7.226, 9.898], [3.354, 1.25, 6.743], [6.888, 8.104, 7.587], [9.847, 5.282, 10.587], [7.098, 3.296, 5.97], [4.581, 2.198, 6.232], [8.854, 0.055, 7.398], [9.247, 2.525, 15.146], [6.486, 9.855, 12.024], [1.863, 7.658, 7.689], [7.794, 5.62, 12.089], [3.917, 8.786, 12.275], [3.542, 1.771, 13.411], [8.114, 7.74, 5.319], [8.934, 1.478, 23.434], [2.757, 0.03, 15.614], [7.83, 4.954, 19.776], [6.125, 1.476, 23.484], [8.934, 4.981, 23.432], [10.269, 8.239, 19.297], [1.195, 3.227, 21.672], [3.69, 8.477, 23.435], [7.791, 8.519, 19.778], [-0.056, 4.759, 19.664], [5.468, 8.216, 13.304], [10.229, 10.225, 23.061], [7.536, 8.06, 13.89], [3.838, 3.228, 19.42], [3.685, 1.483, 23.43], [5.614, 10.062, 18.01], [7.562, 1.478, 21.961], [8.08, 0.118, 17.871], [3.726, 6.726, 21.475], [2.586, 1.406, 19.841], [8.94, 8.479, 23.435], [6.825, 8.577, 16.532], [2.356, 6.534, 17.914], [3.682, 4.981, 23.436], [6.124, 4.976, 23.485], [3.72, 3.234, 21.475], [6.541, 5.048, 17.951], [4.979, 6.727, 23.061], [3.809, 6.813, 19.332], [2.313, 4.978, 21.959], [9.075, 3.163, 19.345], [9.261, 6.528, 19.339], [0.854, 8.113, 17.382], [6.445, 3.228, 21.672], [10.232, 6.727, 23.056], [7.526, 3.18, 17.949], [7.798, 1.546, 19.894], [3.054, 0.338, 17.566], [1.13, 1.455, 16.016], [8.971, 3.226, 21.478], [8.109, 7.351, 15.709], [1.308, 1.455, 18.171], [7.562, 4.978, 21.961], [3.975, 10.213, 19.338], [8.974, 10.226, 21.477], [0.875, 4.978, 23.482], [5.08, 4.759, 19.314], [9.351, 10.139, 19.316], [0.874, 1.476, 23.488], [6.131, 8.479, 23.486], [6.448, 10.226, 21.669], [4.974, 3.228, 23.059], [9.815, 8.081, 16.129], [5.111, 8.476, 19.768], [6.45, 6.729, 21.674], [4.982, 10.226, 23.059], [1.198, 10.228, 21.673], [3.724, 10.224, 21.478], [-0.023, 6.132, 17.677], [8.974, 6.729, 21.475], [5.007, 6.916, 14.817], [2.317, 8.479, 21.961], [2.311, 1.478, 21.962], [5.115, 1.666, 19.267], [2.568, 5.038, 19.874], [1.201, 6.729, 21.667], [2.656, 8.577, 19.665], [10.225, 3.226, 23.061], [7.838, 6.73, 17.882], [7.566, 8.478, 21.962], [0.881, 8.476, 23.484], [0.967, 3.977, 15.158], [1.323, 4.969, 18.354], [6.142, 1.563, 16.479], [10.319, 1.519, 19.562], [4.695, 9.684, 14.966], [0.164, 9.552, 13.738], [7.229, 2.41, 14.675], [-0.085, 3.126, 17.507], [7.413, 0.167, 14.834], [6.02, 4.253, 13.476], [8.561, 9.945, 13.172], [6.738, 1.374, 18.261], [2.392, 3.356, 18.008], [6.452, 8.32, 18.453], [5.602, 5.281, 15.057], [1.43, 4.108, 13.404], [0.446, 10.131, 17.975], [6.105, 10.234, 15.993], [3.803, 1.717, 14.966], [5.164, 4.391, 16.53], [2.096, 8.752, 16.0], [7.336, 5.435, 15.696], [5.352, 6.842, 17.984], [2.952, 3.228, 12.987]]}, "run_times": ["melt and quench of 2 cells with the learned potential PET-MAD, 64 runs (167 atoms): 3,027 to 7,310 s each on 4 vCPUs (AMD EPYC, Intel Xeon).", "r²SCAN relaxation, 128 runs (167 atoms): 113 to 884 s each on 16 vCPUs (AMD EPYC, Intel Xeon).", "HSE06 single point, 4 runs (167 atoms): 478 to 940 s each on 16 vCPUs (AMD EPYC, Intel Xeon)."]}